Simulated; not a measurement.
{"formula": "Ca3Au", "space_group": "P2_1/m", "property": "orbital make-up of the electronic states", "method": {"name": "r²SCAN, with Löwdin's projections of the states", "program": "our DFT code", "known_error": "In our tests on 61 crystals, our DFT code and VASP agreed within 0.05 eV on a centre and 1 point on a share nine times in ten, but another choice of orbitals often changes a share by 10 to 60% of itself, and typically moves a centre by 0.1 eV, or by 0.3 for an early metal's d and 0.7 for a metal's p."}, "notes": ["Our DFT code projects the states on free atoms' orbitals, made orthogonal by Löwdin's method, and our own script averages over energy, so counts and shares are approximate.", "A shell's centre is the mean energy of the middle 80% of its filled states, over all its element's atoms, and its marks are the means around their 10% and 90% points. Its count includes its share of the bonds, so a formally empty shell has one too.", "Energies are from the Fermi level, and states are counted down to −12 eV. A shell may have gaps between its marks, so its centre is a mean and needn't be a level. Weight in a distant band can pull a mark far out, and the centre too.", "Densities of states are of both spins, and are converged to about 5%, except beside narrow peaks and in dips. Those at the Fermi level are averaged over about 0.1 eV, so beside a steep edge they take in its tail.", "The empty d shell of Ca is projected on for the shares, and not for the counts.", "The d shell of Ca is wide enough to take in part of the neighbours' states, so its weight at the Fermi level can be too high.", "These states are calculated without spin–orbit coupling, which would split Au 5d."], "caution": "Some of these results are doubtful; see the notes after them.", "structure": {"cell": {"a": 7.807, "b": 4.096, "c": 8.571, "beta": 99.31}, "sites": [["Ca", "2e", 0.0883, 0.25, 0.315], ["Ca", "2e", 0.2921, 0.25, 0.9672], ["Ca", "2e", 0.6139, 0.25, 0.38], ["Au", "2e", 0.6419, 0.25, 0.7631]], "relaxed_in": "r²SCAN", "starting_structure": "a calculated one from the Alexandria database"}, "values": {"filled_shells": {"Au 5d": {"electrons_per_atom": 9.9, "centre_eV": -4.92, "lower_mark_eV": -5.1, "upper_mark_eV": -4.8}}, "states_at_the_fermi_level_per_eV_per_atom": 0.85, "mean_states_per_eV_per_atom_in_ranges_from_the_fermi_level": {"−1.5 to 0 eV": 0.52, "−0.3 to 0 eV": 0.66, "0 to 0.3 eV": 0.96, "0 to 1.5 eV": 1.06}, "shares_at_the_fermi_level_percent": {"Ca 3d": 59, "Au 5d": 1, "the rest": 40}, "states_at_the_fermi_level_per_eV_per_atom_of_its_element": {"Ca 3d": 0.67, "Au 5d": 0.032}}, "ground_state": {"method": "r²SCAN", "program": "our DFT code", "energy_above_hull_meV_per_atom": 38, "magnetic_order": "none"}, "notes_on_the_results": {"notes": ["Within 1.5 eV of the Fermi level the density of states, per eV and atom and averaged over about 0.1 eV, is highest (1.54) at the upper end of that range. Within 1.5 eV of the Fermi level it is lowest (0.36) at −1.30 eV.", "The rest of the states lies in shells that aren't named, such as most elements' outer s, or in no orbital, as between the atoms. At the Fermi level it is so large that the named shells are a poor description. Most metals' empty p shells aren't projected on, so their neighbours' counts and shares take in part of that weight.", "The remaining notes are on the crystal's structure and ground state.", "Another structure of this formula, a measured one (COD 1510066) in space group Pnma, lies 36 meV per atom below the crystal."]}, "run_times": {"this_property": ["Our DFT code, r²SCAN single point with density of states, 2 runs (8 atoms, 225 k-points, 1,152-point k-mesh for the density of states): 14 to 33 s each on 16 vCPUs.", "Of these, the runs added for the analysis of the shells (methods run: r²SCAN) used 3.7 vCPU-minutes.", "Of these, the runs added for the analysis of the Fermi level (methods run: r²SCAN) used 8.8 vCPU-minutes.", "A calculation may also rest on runs that weren't added for it."]}}